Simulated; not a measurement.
{"formula": "La4In3Sn", "space_group": "Pmm2", "property": "magnetic moments under pressure", "method": {"name": "r²SCAN, from cells of slightly less and more volume with the shape and atoms relaxed, at 0 K", "program": "dft", "known_error": "In our tests of r²SCAN on three strongly magnetic metals, the net moment's fall with pressure was within 12% of the measured one in two of them, but three times too small in YFe₂, and in 29 crystals whose d ln m/d ln V was 1 or more, another meta-GGA found no magnetic order in half, and typically differed by a factor of two in the rest."}, "notes": ["The values leave out spin–orbit coupling."], "caution": "The crystal's structure or ground state is in some doubt; see the notes after the results.", "structure": {"cell": {"a": 4.537, "b": 4.817, "c": 12.086}, "sites": [["La", "1a", 0, 0, 0], ["La", "1b", 0, 0.5, 0.4996], ["La", "1c", 0.5, 0, 0.2769], ["La", "1d", 0.5, 0.5, 0.7773], ["In", "1a", 0, 0, 0.7168], ["In", "1b", 0, 0.5, 0.2169], ["In", "1c", 0.5, 0, 0.5613], ["Sn", "1d", 0.5, 0.5, 0.0598]], "relaxed_in": "r²SCAN", "starting_structure": "a guess, made by putting other elements into another crystal's structure, and relaxing or resizing it with learned potentials"}, "values": {"log_moment_slope_with_log_volume": -0.22, "hydrostatic_bulk_modulus_GPa": 51.1}, "ground_state": {"method": "r²SCAN", "program": "dft", "energy_above_hull_meV_per_atom": 16, "magnetic_order": "ferromagnetic", "kind_of_order_is_decided_in_this_method": false}, "notes_on_the_results": {"notes": ["With 2% less and more volume (steps of 0.02 in ln V), and the shape and atoms relaxed, in the same magnetic order, the pressure changes by +1.06 and −0.98 GPa, which is a bulk modulus of 51.1 GPa. Each 1% of volume changes a by 0.31%, b by 0.38% and c by 0.31%.", "The integral of the spin density's size, which is 0.23 μB per atom, changes by +0.35% when squeezed and by −0.54% when stretched, so d ln m/d ln V is −0.22. The net moment changes by +0.015 and −0.019 μB per formula unit.", "The remaining notes are on the crystal's structure and ground state.", "The magnetic order is undecided, since the lowest states are too close to rank with confidence. DFT often gives a metal weak moments that the real one lacks, so this one's may not be real."]}, "run_times": {"this_property": ["r²SCAN relaxation in a fixed cell, 6 runs (8 atoms, 336 k-points, spin-polarised): from 42 s (1 step) to 87 s (4 steps) on 16 vCPUs (AMD EPYC), summing to 6.9 min."]}}